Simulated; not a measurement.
{"property": "capture of carriers at a defect's level", "host": "wurtzite ZnO", "formula": "ZnO", "space_group": "P6_3mc", "defect": "N on a site of O next to an interstitial Zn", "symbol": "N_O–Zn_i", "level": "(+2/+1)", "series": ["Capture at the levels of N_O–Zn_i in wurtzite ZnO", "Capture at the (+2/+1) level of N_O in wurtzite ZnO, alone and with a neighbouring defect", "Capture at the (+2/+1) level of Zn_i in wurtzite ZnO, alone and with a neighbouring defect"], "method": "Every value is calculated by DFT, and not measured, in our plane-wave PAW DFT code. Each is under its method's name: the screened hybrid HSE06; DD-r²SCAN, which is r²SCAN with a share of 1/ε∞ = 0.229 of unscreened exact exchange; the middle-range hybrid HISS; or plain r²SCAN, whose gap is too narrow. The cell has 140 sites, on r²SCAN's lattice, with one mean-value k-point and smooth cutoffs centred on 510 eV (HSE06 and HISS) and 540 eV (DD-r²SCAN and r²SCAN). Each charge's start came from a search of many sites, shapes and spins in r²SCAN and HSE06, on an earlier build. HSE06 relaxed those starts. To find two states that a downhill path joins, one charge's structure is then given the other charge and relaxed. Each method relaxed both states at those spins, and followed each along the line through the minima, with closed shells kept unpolarised. Lower electronic states were searched for at both minima's structures, and not at the other points. The points take a looser SCF tolerance than the default, which moved a test's energy by under 0.2 meV. Where the carrier leaves its orbital on the defect, the difference of the two curves is extended as a straight line. Levels have Kumagai and Oba's correction (Phys. Rev. B 89, 195205), and count from that method's own band edges. The ions beyond the cell are added, as a second vibration that a point charge displaces, to the relaxation energies, Huang–Rhys factors, light, barriers and cross-sections. Cross-sections follow Alkauskas, Yan and Van de Walle (Phys. Rev. B 90, 075202), on each method's anharmonic curves. All take HSE06's electron–phonon coupling with the bands within 26 meV of the edge, uncorrected for the cell's charge, and a point charge's Sommerfeld factor at HSE06's harmonic mean mass. That analysis is by our own code. There is no spin–orbit coupling, dispersion term, vibrational entropy or narrowing of the gap by vibrations.", "lab_check": {"result": "This kind missed most of the marks that were set before it was compared with measurements. Only its levels passed. The figures are HSE06's, mostly for Si, Ge and GaN, and no gate oxide or silicon nitride was checked.", "levels": "Passed in HSE06 and DD-r²SCAN, and missed in the other two. 55 of 57 were found, and missed by 0.13 eV on average (10% of the gap), and by up to 0.67. DD-r²SCAN's missed by 0.13, HISS's by 0.18 and r²SCAN's by 0.28. Differences within a host missed by 0.14 eV, which is 90% of their mean size, though those over 0.2 eV had the right sign in 93% of pairs. The only three in oxides (Ga₂O₃ and ZnO) were all about 0.4 eV too shallow (34 to 71% of their depth). HSE06's gaps of GaN and AlN are 8% too narrow, and the other hybrids' 5 to 16% too wide. Oxides' gaps may be further off.", "relaxation_energies": "Missed. 20 were too large by 0.17 eV on average (53% of the measured mean), as an offset and not a factor, and the other hybrids' were larger still. In GaN about 0.07 eV of that comes from how the measured ones are defined. Changes within a host were good to 28%, and those over 0.1 eV had the right sign in 96% of pairs. Ten phonon energies were 37% too low, largely as they leave out the ions beyond the cell.", "light": "Missed. All 16 energies were too low, by 0.45 eV on average (17%; DD-r²SCAN's missed by 12% and HISS's by 11%) and by up to 1.3 in ZnO, though changes over 0.2 eV within a host all had the right sign. Ten widths in GaN were within 11% on average, but their order was unreliable.", "cross_sections": "Missed badly. 30 of 44 got a value. The 16 that release under three times their relaxation energy were off by a median factor of 10, and by up to 10⁵. The other 14 were off by a median factor of about 6,000, and by up to 10¹⁰ or more, nearly all too low, as were all 7 at attractive centres.", "barriers": "Missed. The cross-sections' own had a value for only 11, which missed by 0.02 eV on average, or as much as their size. Of the 16 classical barriers on the curves, 8 were under 0.1 eV, and the rest were 0.12 to 2.3 eV. So a high barrier or a small cross-section here doesn't show that the real capture is slow."}, "known_error": "A random sample, of 69 levels of 25 defects, was repeated in HSE06 in a cell about twice as large, at one k-point. In gaps over 2 eV the levels moved by 0.3% of the gap on average, the relaxation energies by 1.5% of their mean and the barriers by 5% of theirs. In narrower gaps those were 1.3%, 7% and 27%, the last mostly in a few cases. Cross-sections typically moved under twofold, but at worst by over 10⁵ (in Ge). By the later, fuller set of those repeats, about one in nine distances between the minima, and one in seven Huang–Rhys factors, moved by 10% or more. Searching 26 crossings in all coordinates changed their barriers by about 20% of their mean, and lowered 5 by over 0.1 eV. In a small cell, VASP's HSE06 repeated 172 sums of the two relaxation energies to 0.3% of their mean in the wider gaps, and to 0.5% in the narrower. In one more it ended in another electronic state, and was 55% higher. A barrier that rests on an extended curve is rough. Searching 61 defects again, with three times the random moves, found a lower state at 7 of their 183 stable charges (4%).", "definitions": "Q is the mass-weighted distance along the straight line from the higher charge's minimum (x = 0) to the lower's (x = 1). A charge's relaxation energy is its energy at the other's structure above its own minimum. Its phonon energy is from the cell's curvature along Q about that minimum, and its Huang–Rhys factor counts the phonons in its relaxation. A barrier on the curves is the least classical energy at which the two states meet, with the carrier at its band's edge. Tunnelling or a crossing off the line can make a real activation energy far lower, and a repulsive centre's field adds to it. Marcus's is (released − λ)²/4λ, for the mean relaxation energy λ, where the two are within twofold. A capture is inverted if it releases more than the final charge's relaxation energy. Light's energies are vertical ones, between the level and that band's edge. They're given where they lie in the gap and both charges keep the carrier on the defect, and don't show that it glows. A width is at half height, for a Gaussian. It takes one vibration along the line for all those in the cell, and so is narrower than they would give wherever soft and stiff ones both take part. A cross-section is for direct capture by many phonons alone, into one final structure, and is the coefficient over √(3kT/m), with the density-of-states mass. It leaves out capture through excited or hydrogen-like states, other vibrations, Auger capture and light, so a real one can be far larger. The carrier is taken to be in its band, though many oxides trap holes by themselves. A host's atom between the sites, with an empty site beside it, has sometimes just swung aside by about 1 Å, with its bonds whole. A small v is a vacancy.", "notes_with_values_in_HSE06_unless_they_name_another_method": ["Some of these results are doubtful; see the notes after them."], "band_gap_eV": {"HSE06": 2.54, "DD-r²SCAN": 3.35, "HISS": 3.46, "r²SCAN": 1.26}, "level_above_valence_band_eV": {"HSE06": 0.14, "DD-r²SCAN": 0.66, "HISS": 0.67, "r²SCAN": -0.41}, "distance_between_the_minima_u½Å": {"HSE06": 3.03, "DD-r²SCAN": 3.41, "HISS": 4.33, "r²SCAN": 0.92}, "longest_move_of_an_atom_Å": {"HSE06": 0.16, "DD-r²SCAN": 0.22, "HISS": 0.33, "r²SCAN": 0.04}, "part_of_each_relaxation_energy_from_ions_beyond_the_cell_eV": 0.21, "states": [{"charge": 2, "net_spin_μB": 1, "structure_in_HSE06": "One Zn lies between the sites, with 4 O at 1.92 to 2.26 Å, 1 N at 2.11 Å and 5 Zn at 2.48 to 2.65 Å. One N lies on a 4-fold site of O, with 5 Zn at 1.97 to 2.20 Å. Those two atoms are 2.11 Å apart. Of the host's other atoms, these have drawn together: O–Zn from 3.23 to 2.20 Å and Zn–Zn from 3.21 to 2.66 Å. Of the host's other atoms, these have drawn apart: O–Zn from 1.98 to 3.09 Å.", "relaxation_is_a_rough_one_from_an_extended_curve_in": "HSE06 and r²SCAN", "relaxation_energy_eV": {"HSE06": 0.67, "DD-r²SCAN": 0.78, "HISS": 0.92, "r²SCAN": 0.25}, "phonon_energy_meV": {"HSE06": 21, "DD-r²SCAN": 21, "HISS": 18, "r²SCAN": 16}, "Huang_Rhys_factor": {"HSE06": 25.0, "DD-r²SCAN": 30.0, "HISS": 42.0, "r²SCAN": 5.5}}, {"charge": 1, "net_spin_μB": 0, "structure_in_HSE06": "One Zn lies between the sites, with 4 O at 1.91 to 2.31 Å, 1 N at 2.03 Å and 5 Zn at 2.43 to 2.71 Å. One N lies on a 4-fold site of O, with 5 Zn at 1.94 to 2.03 Å. Those two atoms are 2.03 Å apart. Of the host's other atoms, these have drawn together: Zn–Zn from 3.21 to 2.65 Å, O–Zn from 3.23 to 2.23 Å and Zn–Zn from 3.21 to 2.64 Å. Of the host's other atoms, these have drawn apart: O–Zn from 1.98 to 3.18 Å.", "relaxation_energy_eV": {"HSE06": 0.84, "DD-r²SCAN": 0.97, "HISS": 1.22, "r²SCAN": 0.28}, "phonon_energy_meV": {"HSE06": 25, "DD-r²SCAN": 25, "HISS": 25, "r²SCAN": 27}, "Huang_Rhys_factor": {"HSE06": 28.0, "DD-r²SCAN": 33.0, "HISS": 43.0, "r²SCAN": 5.7}}], "electron_capture": {"reaction": "N_O–Zn_i(+2) + e⁻ → N_O–Zn_i(+1)", "centre": "attractive", "energy_released_eV": {"HSE06": 2.41, "DD-r²SCAN": 2.69, "HISS": 2.79, "r²SCAN": 1.67}, "barrier_rests_on_an_extended_curve_in": "r²SCAN", "Marcus's_barrier_eV": {"HSE06": 0.9, "DD-r²SCAN": 0.94, "HISS": 0.7, "r²SCAN": 1.86}, "emitted_light_eV": {"HSE06": 1.57, "DD-r²SCAN": 1.72, "HISS": 1.57}, "its_width_at_0_K_eV": {"HSE06": 0.41, "DD-r²SCAN": 0.43, "HISS": 0.44}, "doubts_on_the_cross_section": "The coupling along the line is very weak, as it is where symmetry forbids it, so other vibrations, or a band just past the edge, may carry the capture. An attractive centre often captures much faster through its hydrogen-like states.", "direct_multiphonon_cross_section_at_300_K_cm²": {"HSE06": 1.9e-24, "DD-r²SCAN": "under 1e-24", "HISS": 1.2e-23, "r²SCAN": "under 1e-24"}, "in_HSE06": {"coupling_eV_per_u½Å": 0.0008, "coupling_taken_at": "N_O–Zn_i(+2)", "Sommerfeld_factor_at_300_K": 18.0, "coefficient_at_300_K_cm³_per_s": 4.4e-17, "cross_section_cm²": {"150 K": "under 1e-24", "450 K": 5.7e-23}}}, "hole_capture": {"reaction": "N_O–Zn_i(+1) + h⁺ → N_O–Zn_i(+2)", "centre": "repulsive", "energy_released_eV": {"HSE06": 0.14, "DD-r²SCAN": 0.66, "HISS": 0.67, "r²SCAN": -0.41}, "barrier_rests_on_an_extended_curve_in": "r²SCAN", "barrier_on_the_curves_eV": {"DD-r²SCAN": 0.01, "HISS": 0.02}, "Marcus's_barrier_eV": {"HSE06": 0.13, "DD-r²SCAN": 0.01, "HISS": 0.04, "r²SCAN": 0.43}, "absorbed_light_that_frees_the_carrier_eV": {"HSE06": 0.98, "DD-r²SCAN": 1.63, "HISS": 1.89}, "direct_multiphonon_cross_section_at_300_K_cm²": {"HSE06": 3.1e-19, "DD-r²SCAN": 5.2e-17, "HISS": 4.2e-17}, "its_range_among_the_hybrids_in_decades": 2.2, "in_HSE06": {"coupling_eV_per_u½Å": 0.033, "coupling_taken_at": "N_O–Zn_i(+2)", "Sommerfeld_factor_at_300_K": 0.0015, "coefficient_at_300_K_cm³_per_s": 2.8e-12, "cross_section_cm²": {"150 K": 2.9e-21, "450 K": 2.3e-18}, "its_activation_energy_near_300_K_eV": 0.15}}, "agreement_between_methods": {"the_level_lies": {"in the gap's lower half": "HSE06, DD-r²SCAN and HISS", "outside the gap": "r²SCAN"}, "the_lower_barrier_on_the_curves_is": {"the hole's": "HSE06, DD-r²SCAN, HISS and r²SCAN"}, "the_electron's_capture_is": {"inverted": "HSE06, DD-r²SCAN, HISS and r²SCAN"}, "the_hole's_capture_is": {"not inverted": "HSE06, DD-r²SCAN, HISS and r²SCAN"}, "range_of_λ_among_the_hybrids_as_percent_of_its_mean": 34}, "atoms_in_HSE06": {"orbital_that_takes_the_carrier": "By Löwdin's projections at x = 0.5 and one k-point, which can make like atoms differ, it has 60% on N1 (mostly p) and 5% on O6 (mostly p), and 4% on the half of the atoms that is furthest from the defect.", "bonds_and_near_distances_that_change_most_Å_from_+2_to_+1": ["Zn5–N1 2.199 → 2.019", "O2–Zn1 2.145 → 2.305", "Zn4–N1 2.085 → 1.970", "Zn5–Zn2 2.759 → 2.653", "Zn3–O4 2.043 → 2.143", "Zn5–O5 2.004 → 2.090"], "columns": "atom | place at x = 0, in Å from the defect's middle | move to x = 1, in Å | moments at x = 0 and 1, in μB | Bader charges likewise", "nearest_atoms": ["N1 | 0.16 -0.77 -0.71 | -0.01 -0.03 -0.03 | 0.64 0.00 | -1.21 -1.55", "Zn1 | -0.16 0.77 0.71 | -0.01 -0.16 -0.01 | 0.01 0.00 | 1.24 1.20", "O1 | -1.38 0.05 2.00 | 0.01 -0.01 0.07 | 0.01 0.00 | -1.30 -1.31", "Zn2 | -1.66 -0.10 -1.07 | 0.02 -0.05 -0.02 | 0.03 0.00 | 1.22 1.19", "Zn3 | 2.01 -0.04 -0.25 | -0.06 -0.01 -0.12 | 0.03 0.00 | 1.26 1.23", "Zn4 | 0.19 -2.79 -0.22 | -0.04 0.12 0.06 | 0.06 0.00 | 1.30 1.26", "O2 | 0.13 2.65 1.69 | 0.00 0.00 0.01 | 0.00 0.00 | -1.31 -1.31", "Zn5 | 0.21 -0.99 -2.89 | 0.06 0.05 0.14 | 0.05 0.00 | 1.28 1.25", "O3 | -1.39 1.86 -0.80 | -0.03 -0.01 -0.01 | 0.00 0.00 | -1.30 -1.30", "O4 | 1.70 0.04 1.76 | -0.01 -0.01 -0.01 | 0.00 0.00 | -1.31 -1.31", "Zn6 | 0.24 3.00 -0.34 | -0.02 -0.07 0.02 | 0.00 0.00 | 1.29 1.28", "O5 | -1.50 -0.01 -3.26 | -0.01 0.01 -0.05 | 0.02 0.00 | -1.31 -1.32", "O6 | 0.17 -2.79 1.75 | 0.00 -0.04 0.08 | 0.04 0.00 | -1.28 -1.30"]}, "curves_in_HSE06": {"columns": "x | Q in u½Å | the cell's energy in eV above its own minimum, of N_O–Zn_i(+2) | of N_O–Zn_i(+1). Brackets mark a point that the curve leaves out, as one charge's electrons are changing their state there or before it, and a dash one that wasn't obtained.", "points": ["-2.21 | -6.69 | 2.615 | (5.690)", "-1.64 | -4.97 | 1.409 | 4.004", "-1.09 | -3.29 | 0.607 | 2.578", "-0.54 | -1.63 | 0.146 | 1.443", "0.00 | 0.00 | 0.000 | 0.631", "0.25 | 0.76 | 0.030 | 0.361", "0.50 | 1.52 | 0.120 | 0.163", "0.75 | 2.28 | 0.261 | 0.041", "1.00 | 3.03 | (0.437) | 0.000", "1.46 | 4.43 | (0.756) | 0.149", "1.92 | 5.82 | – | 0.615", "2.37 | 7.18 | – | 1.418", "2.82 | 8.54 | – | 2.623"]}, "host_crystal": {"primitive_cell_Å": ["3.2354 0.0000 0.0000", "-1.6177 2.8020 0.0000", "0.0000 0.0000 5.2115"], "supercell_matrix": [[2, 4, -1], [1, -3, -1], [-4, -3, -1]], "nearest_image_Å": 12.4, "means_over_directions_in_r²SCAN": {"optical_permittivity": 4.36, "static_permittivity": 9.08, "mean_longitudinal_optical_phonon_meV": 70}, "masses_of_one_band_and_valley_in_HSE06": {"electron": {"density_of_states": 0.25, "harmonic_mean": 0.25}, "hole": {"density_of_states": 1.7, "harmonic_mean": 0.7}}}, "notes_on_the_results": {"notes_with_values_in_HSE06_unless_they_name_another_method": ["In r²SCAN the level lies outside the gap, so one of the two charges would give up its carrier to a band.", "In r²SCAN part of the carrier's orbital lies far from the defect's middle, so its values may depend on the cell's size."]}, "run_times": ["HSE06 relaxation and search for lower electronic states in our DFT code, 3 runs (141 atoms): 19 to 41 s each on one H100.", "HSE06 in our DFT code: both charges' relaxations, the points of both curves, and the searches for lower electronic states (141 atoms): 153 s on one H100.", "HSE06 relaxation of the perfect supercell, and band edges in the primitive cell, in our DFT code (140 atoms): 13 s on one H200.", "HSE06 electron–phonon couplings with the band edges in our DFT code (141 atoms): 136 s on one H100.", "DD-r²SCAN in our DFT code: both charges' relaxations, the points of both curves, and the searches for lower electronic states (141 atoms): 209 s on one H100.", "DD-r²SCAN relaxation of the perfect supercell, and band edges in the primitive cell, in our DFT code (140 atoms): 17 s on one H200.", "HISS in our DFT code: both charges' relaxations, the points of both curves, and the searches for lower electronic states (141 atoms): 211 s on one H100.", "HISS relaxation of the perfect supercell, and band edges in the primitive cell, in our DFT code (140 atoms): 26 s on one H200.", "r²SCAN in our DFT code: both charges' relaxations, the points of both curves, and the searches for lower electronic states (141 atoms): 701 s on 32 vCPUs (Intel Xeon 6975P-C).", "r²SCAN relaxation of the perfect supercell, and band edges in the primitive cell, in our DFT code (140 atoms): 12 s on 32 vCPUs (AMD EPYC)."]}